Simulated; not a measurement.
{"formula": "Rb2Ca2USe6", "space_group": "C2/m", "property": "band gap", "method": {"name": "HSE06, without phonons or spin–orbit coupling, but for the values that name the coupling", "program": "dft", "known_error": "In our three tests on gaps that end in an empty f level, HSE06 without spin–orbit coupling lay 0 to 1.1 eV above the measured optical gap."}, "notes": ["The change that spin–orbit coupling makes to the gap is from HSE06 made self-consistent with it.", "Coordinates of k are in the reciprocal axes of the conventional cell."], "structure": {"cell": {"a": 7.244, "b": 12.42, "c": 8.374, "beta": 107.64}, "sites": [["Rb", "4g", 0, 0.1748, 0], ["Ca", "4h", 0, 0.3336, 0.5], ["U", "2c", 0, 0, 0.5], ["Se", "4i", 0.2383, 0, 0.3067], ["Se", "8j", 0.2226, 0.1533, 0.6948]], "relaxed_in": "r²SCAN+rVV10", "starting_structure": "a calculated one from the Alexandria database"}, "values": {"band_gap_eV": 2.11, "gap_type": "indirect, but nearly direct", "valence_top_at": "zone-boundary point k = (0, 1, 0)", "conduction_bottom_at": "zone-boundary point k = (0.5, 0.5, −0.5)", "least_direct_gap_eV": 2.13, "least_direct_gap_at": "zone-boundary point k = (0, 1, 0)", "band_gap_with_spin_orbit_eV": 1.9, "gap_type_with_spin_orbit": "direct, or nearly so", "least_direct_gap_with_spin_orbit_eV": 1.9}, "ground_state": {"method": "r²SCAN+rVV10", "program": "dft", "energy_above_hull_meV_per_atom": 68, "band_gap_eV": 1.0, "band_gap_with_spin_orbit_eV": 0.85, "magnetic_order": "none"}, "run_times": {"this_property": ["HSE06 single point with band energies, 2 runs (11 atoms): 63 s (12 k-points, bands at 1 k-point) and 3.3 min (48 k-points, bands at 4 k-points) on 16 vCPUs (AMD EPYC).", "HSE06+SOC single point with band energies (11 atoms, 12 k-points, bands at 1 k-point): 3.6 min on 32 vCPUs (AMD EPYC).", "Together these used 3.1 vCPU-hours."]}}